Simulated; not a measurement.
{"material": "amorphous SiO₂/largely crystalline HfO₂ with an oxide layer of 50% P and 50% Tc", "family": "dipole layers between amorphous silica and largely crystalline hafnia", "design": {"dopant": "P", "codopant": "Tc", "share": 50}, "added_cations_1e14_per_cm2": {"P": 3.63, "Tc": 3.63}, "method": "Learned potentials made this structure. NEP89 quenched the two films, and PET-MAD relaxed them, and then, with every mass set to 25 u, melted the middle of the stack at 5000 K, held it at 3200 K for 4.5 ps, cooled it to 1400 K in 9 ps and then to 100 K, and relaxed it. r²SCAN at 500 eV (PAW, Γ point, dipole correction) then relaxed it for up to 12 steps, towards 0.12 eV/Å. Atoms tagged 0 stayed where the potentials put them, and those tagged 2 moved as one body. The undoped stacks' and crystalline oxides' values were calculated beforehand in the DFT code, with the same PAW files. A threshold shift is the vacuum step of a blank, which is the same stack with a layer of HfO₂, less this stack's. In trials with P alone, no chain of bonds joined the silica to the hafnia in 3 of 16 cells. The shift of such a cell is that of two separate faces with the oxide between them, and not of a bonded gate stack. In trials with Tc alone, no chain of bonds joined the silica to the hafnia in 8 of 11 cells. The shift of such a cell is that of two separate faces with the oxide between them, and not of a bonded gate stack.", "check_against_measurements": "This method missed its check: for six elements, differences between mean shifts were 0.32 V off, where 0.25 was allowed and predicting no change gives 0.44. That supports a large change's direction, and not its size. The other quantities are unchecked. No measured shift was compared for P. No measured shift was compared for Tc.", "limits": "There is no silicon channel, gate metal or fixed charge, and the layer was put at the interface by hand. The potentials have no explicit long-range electrostatics. PET-MAD's energies favour large dipoles more than r²SCAN's do, so it probably exaggerates differences between layers. The slab's free faces can set its gap. The melt's height is fixed by an assumed volume for each oxide, which the added thickness mostly repeats.", "note": "This is one small glass. Its step scatters from glass to glass by 0.6 to 1.2 V, depending on the layer, so only the mean of many is a prediction. A state's shares are as the DFT code divides it among the atoms, and another division would give other shares.", "zero_of_the_shifts": "The blank only adds HfO₂ to HfO₂, which should shift nothing, yet its vacuum step lies 0.26 ± 0.05 V from that of the stack with no layer, for an unknown cause. So the zero of these shifts is unsure by about that much, and those from the blank were mostly more negative than the measured ones.", "left_out_of_the_mean_because": "the gap was under 0.2 eV", "r2SCAN": {"vacuum_step_hafnia_less_silica_eV": 0.661, "slab_gap_eV": 0.116, "highest_filled_state_shares": {"O": 0.6, "Si": 0.01, "Hf": 0.02, "P": 0.01, "Tc": 0.36}, "lowest_empty_state_shares": {"O": 0.45, "Si": 0.02, "Hf": 0.0, "P": 0.0, "Tc": 0.54}, "threshold_shift_V": -2.162, "largest_force_left_eV_per_angstrom": 0.257, "dopants": {"P": {"effective_coordination_number": 3.95, "oxygen_bond_angstrom": 1.54, "share_of_its_oxygens_on_Si": 0.12, "share_of_its_oxygens_on_Hf": 0.69}, "Tc": {"effective_coordination_number": 3.77, "oxygen_bond_angstrom": 1.751, "share_of_its_oxygens_on_Si": 0.18, "share_of_its_oxygens_on_Hf": 0.18}}, "Si_O_Si_bridges": 44, "oxygens_on_one_Si": 8, "O_O_bonds": 1}, "structure_from_the_learned_potentials": {"cell_angstrom": [10.5, 10.5, 31.0], "elements": "O Si O O O O Si O O O Si O O O Si O O Si O Si O Si O O O Si O Si Si O Si Si O O O O Si O O O O O Si O O O O O Si Si Si Si O O O O O O O O Si O O Si Si Si O O Si O Si O O Hf O Hf Hf Hf Hf O Hf O Hf Hf O O Hf O Hf O Hf O Hf O O Hf O O O Hf O Hf O O O O O O O O O O Hf O O O O O O O O O O O Hf Hf Hf O Hf O O Hf O O O O Hf O Hf O Hf O O O O O P O O Tc O O P O O O O O Tc P O Tc O O O O O O O O P O Tc O O O", "tags": "01010000100110100100010101110100001000111101111011010101101111101001001111221122122112121211222211111221222112212122211112221221111212111222212111111111111111111111111111111111", "positions_angstrom": [[2.121, 7.28, 5.026], [5.752, 7.239, 9.069], [10.264, 1.556, 7.761], [3.279, 3.093, 14.442], [2.691, 8.242, 7.515], [8.355, 8.876, 6.58], [4.831, 10.38, 5.91], [0.05, 10.174, 5.8], [5.632, 8.534, 14.151], [6.27, 8.581, 8.148], [0.687, 0.964, 6.537], [10.141, 0.743, 12.796], [1.394, 2.623, 9.744], [10.127, 7.461, 5.397], [0.185, 7.534, 11.074], [0.096, 8.623, 7.813], [5.405, 4.219, 6.176], [5.233, 2.888, 11.253], [1.073, 3.748, 7.366], [0.381, 2.865, 8.52], [3.674, 9.359, 5.331], [7.686, 3.275, 9.983], [3.021, 3.514, 5.503], [6.991, 6.813, 10.007], [0.8, 4.905, 5.042], [3.335, 4.716, 14.668], [4.809, 5.372, 14.335], [2.192, 2.112, 13.738], [0.868, 6.426, 5.61], [6.065, 3.123, 9.874], [1.425, 3.586, 5.79], [3.498, 0.993, 8.132], [4.831, 1.484, 5.436], [4.603, 10.494, 7.502], [6.151, 10.309, 10.159], [6.742, 6.724, 6.419], [9.913, 8.779, 6.35], [4.023, 2.496, 7.734], [3.545, 0.271, 9.636], [2.172, 4.883, 10.971], [9.554, 9.156, 13.804], [7.951, 4.491, 11.022], [6.857, 8.356, 6.662], [3.687, 2.672, 10.908], [1.345, 7.149, 12.129], [8.365, 3.629, 8.516], [5.37, 4.148, 12.206], [1.055, 6.288, 7.228], [2.472, 5.979, 12.154], [5.295, 5.641, 12.806], [1.317, 7.613, 8.118], [7.773, 6.085, 11.229], [0.813, 2.128, 5.387], [9.286, 6.721, 11.29], [2.126, 0.716, 7.28], [5.96, 1.598, 11.99], [1.539, 2.789, 12.415], [6.137, 9.443, 5.666], [9.666, 3.732, 9.242], [1.036, 7.364, 9.697], [4.629, 9.698, 10.286], [8.116, 1.768, 10.498], [2.271, 5.284, 13.58], [5.452, 5.758, 6.789], [7.053, 0.716, 11.142], [3.242, 7.932, 5.998], [4.287, 6.706, 6.182], [4.576, 8.113, 9.816], [4.372, 2.923, 6.191], [5.309, 5.519, 8.396], [2.182, 3.257, 11.014], [6.772, 6.298, 12.526], [4.492, 2.061, 22.196], [0.517, 0.126, 20.161], [2.536, 3.409, 23.953], [4.286, 4.823, 24.439], [4.02, 5.928, 20.518], [9.636, 3.05, 21.826], [4.285, 10.07, 24.452], [6.04, 5.935, 24.159], [5.766, 8.688, 21.725], [9.534, 3.406, 23.957], [0.785, 4.821, 24.439], [2.464, 8.525, 21.829], [6.039, 5.412, 20.651], [2.535, 0.683, 24.156], [9.462, 8.156, 21.892], [4.284, 8.697, 25.924], [2.376, 6.344, 17.563], [7.782, 3.448, 25.912], [0.784, 5.672, 20.724], [0.547, 1.567, 18.746], [9.536, 2.155, 25.541], [2.535, 8.657, 23.969], [4.282, 3.451, 25.91], [0.787, 10.069, 24.452], [4.045, 6.109, 18.538], [7.364, 1.861, 22.031], [0.929, 1.906, 21.627], [1.472, 3.194, 19.014], [7.685, 9.259, 15.957], [7.788, 4.821, 24.442], [0.785, 6.255, 25.97], [7.304, 7.113, 18.823], [4.286, 1.012, 25.969], [6.033, 3.411, 23.955], [6.033, 8.658, 23.969], [4.263, 4.58, 22.277], [10.291, 3.866, 20.148], [0.786, 1.011, 25.971], [0.788, 3.45, 25.91], [3.381, 3.056, 17.999], [2.536, 7.402, 25.548], [8.023, 4.608, 19.204], [7.791, 6.255, 25.972], [9.535, 0.678, 24.161], [6.038, 0.684, 24.158], [0.746, 7.188, 22.141], [7.473, 7.434, 21.619], [5.153, 8.811, 17.025], [0.829, 9.774, 22.26], [9.537, 5.933, 24.154], [9.534, 8.655, 23.968], [4.286, 6.256, 25.968], [5.928, 3.406, 21.804], [7.784, 10.069, 24.454], [6.036, 2.159, 25.54], [7.91, 4.341, 22.165], [2.749, 2.86, 21.981], [2.292, 7.036, 20.241], [6.738, 6.729, 15.976], [2.536, 2.16, 25.538], [4.245, 7.281, 22.016], [2.534, 5.935, 24.154], [2.452, 9.715, 20.076], [4.376, 9.567, 11.895], [3.967, 9.456, 18.717], [7.786, 1.01, 25.974], [9.537, 7.401, 25.548], [0.786, 8.696, 25.924], [6.038, 7.404, 25.55], [5.022, 8.364, 19.879], [7.781, 8.695, 25.926], [5.286, 2.961, 19.753], [8.976, 1.089, 15.604], [1.112, 1.644, 14.84], [1.004, 8.866, 17.105], [3.048, 8.847, 14.435], [0.88, 9.714, 15.802], [4.077, 9.935, 13.701], [4.051, 6.43, 12.067], [0.39, 9.603, 18.233], [7.744, 0.572, 21.274], [2.877, 0.748, 13.163], [4.882, 0.401, 14.808], [7.992, 10.143, 12.003], [7.977, 9.929, 22.344], [6.655, 10.442, 20.446], [7.646, 6.022, 20.025], [4.146, 2.23, 19.044], [10.205, 9.121, 11.339], [10.188, 0.372, 14.803], [9.087, 1.108, 20.695], [2.965, 1.933, 20.041], [2.509, 4.384, 20.538], [9.397, 6.433, 20.513], [4.576, 0.856, 18.484], [2.836, 5.208, 16.077], [0.646, 4.484, 22.386], [2.569, 8.621, 17.416], [9.46, 9.896, 12.462], [4.189, 9.781, 22.351], [6.301, 8.328, 15.788], [1.135, 5.162, 18.488], [0.609, 7.418, 16.881], [9.68, 9.163, 20.316]]}, "structure_after_r2SCAN": {"cell_angstrom": [10.5, 10.5, 31.0], "elements": "O Si O O O O Si O O O Si O O O Si O O Si O Si O Si O O O Si O Si Si O Si Si O O O O Si O O O O O Si O O O O O Si Si Si Si O O O O O O O O Si O O Si Si Si O O Si O Si O O Hf O Hf Hf Hf Hf O Hf O Hf Hf O O Hf O Hf O Hf O Hf O O Hf O O O Hf O Hf O O O O O O O O O O Hf O O O O O O O O O O O Hf Hf Hf O Hf O O Hf O O O O Hf O Hf O Hf O O O O O P O O Tc O O P O O O O O Tc P O Tc O O O O O O O O P O Tc O O O", "tags": "01010000100110100100010101110100001000111101111011010101101111101001001111221122122112121211222211111221222112212122211112221221111212111222212111111111111111111111111111111111", "positions_angstrom": [[2.121, 7.28, 5.026], [5.749, 7.245, 9.083], [10.264, 1.556, 7.761], [3.255, 3.211, 14.557], [2.691, 8.242, 7.515], [8.355, 8.876, 6.58], [4.831, 10.38, 5.91], [0.05, 10.174, 5.8], [5.553, 8.458, 14.214], [6.27, 8.581, 8.148], [0.687, 0.964, 6.537], [10.167, 0.723, 12.791], [1.365, 2.662, 9.772], [10.127, 7.461, 5.397], [0.189, 7.547, 11.075], [0.096, 8.623, 7.813], [5.405, 4.219, 6.176], [5.24, 2.951, 11.207], [1.073, 3.748, 7.366], [0.381, 2.865, 8.52], [3.674, 9.359, 5.331], [7.704, 3.322, 9.944], [3.021, 3.514, 5.503], [6.999, 6.808, 9.996], [0.8, 4.905, 5.042], [3.322, 4.832, 14.751], [4.808, 5.428, 14.342], [2.297, 2.16, 13.794], [0.868, 6.426, 5.61], [6.083, 3.205, 9.832], [1.425, 3.586, 5.79], [3.498, 0.993, 8.132], [4.831, 1.484, 5.436], [4.603, 10.494, 7.502], [6.151, 10.325, 10.112], [6.742, 6.724, 6.419], [9.913, 8.779, 6.35], [4.023, 2.496, 7.734], [3.545, 0.278, 9.636], [2.145, 4.912, 11.006], [9.462, 9.166, 13.77], [7.991, 4.508, 11.008], [6.857, 8.356, 6.662], [3.701, 2.74, 10.823], [1.356, 7.198, 12.124], [8.359, 3.691, 8.462], [5.361, 4.18, 12.197], [1.055, 6.288, 7.228], [2.475, 6.014, 12.18], [5.289, 5.671, 12.819], [1.317, 7.613, 8.118], [7.779, 6.096, 11.236], [0.813, 2.128, 5.387], [9.288, 6.742, 11.278], [2.126, 0.716, 7.28], [5.981, 1.649, 11.905], [1.613, 2.789, 12.45], [6.137, 9.443, 5.666], [9.654, 3.746, 9.204], [1.031, 7.371, 9.69], [4.635, 9.709, 10.311], [8.123, 1.796, 10.4], [2.277, 5.364, 13.618], [5.452, 5.758, 6.789], [7.061, 0.755, 11.065], [3.242, 7.932, 5.998], [4.287, 6.706, 6.182], [4.575, 8.124, 9.812], [4.372, 2.923, 6.191], [5.309, 5.519, 8.396], [2.192, 3.287, 11.036], [6.775, 6.308, 12.516], [4.229, 1.96, 22.247], [0.163, 0.018, 20.156], [2.185, 3.332, 24.021], [3.936, 4.746, 24.507], [3.667, 5.791, 20.646], [9.247, 3.025, 21.895], [3.935, 9.993, 24.52], [5.69, 5.858, 24.227], [5.434, 8.672, 21.787], [9.184, 3.328, 24.025], [0.435, 4.744, 24.507], [2.124, 8.461, 21.877], [5.691, 5.363, 20.811], [2.185, 0.606, 24.224], [9.133, 8.111, 21.943], [3.934, 8.62, 25.992], [2.173, 6.205, 17.766], [7.432, 3.371, 25.98], [0.43, 5.601, 20.776], [0.215, 1.427, 18.709], [9.186, 2.078, 25.609], [2.185, 8.58, 24.037], [3.932, 3.374, 25.978], [0.436, 9.992, 24.52], [3.852, 5.959, 18.698], [7.104, 1.835, 22.132], [0.644, 1.928, 21.417], [1.069, 3.025, 19.263], [7.568, 9.266, 16.038], [7.437, 4.744, 24.51], [0.435, 6.178, 26.038], [6.941, 7.06, 18.945], [3.936, 0.935, 26.037], [5.683, 3.334, 24.023], [5.683, 8.581, 24.037], [3.932, 4.458, 22.374], [9.862, 3.844, 20.198], [0.436, 0.934, 26.039], [0.438, 3.372, 25.978], [2.995, 3.079, 18.112], [2.186, 7.325, 25.616], [7.629, 4.543, 19.332], [7.441, 6.178, 26.04], [9.185, 0.601, 24.229], [5.688, 0.606, 24.226], [0.433, 7.143, 22.177], [7.114, 7.403, 21.7], [4.997, 8.847, 17.047], [0.471, 9.729, 22.287], [9.187, 5.856, 24.222], [9.184, 8.578, 24.036], [3.936, 6.179, 26.036], [5.623, 3.345, 21.875], [7.434, 9.992, 24.522], [5.686, 2.082, 25.608], [7.589, 4.308, 22.223], [2.482, 2.742, 22.071], [1.967, 6.938, 20.239], [6.618, 6.727, 16.143], [2.186, 2.082, 25.606], [3.915, 7.241, 22.024], [2.184, 5.858, 24.222], [2.123, 9.661, 20.125], [4.412, 9.554, 11.916], [3.657, 9.522, 18.799], [7.436, 0.933, 26.042], [9.187, 7.324, 25.616], [0.436, 8.619, 25.992], [5.687, 7.327, 25.618], [4.729, 8.466, 19.916], [7.431, 8.618, 25.994], [4.959, 2.976, 19.814], [9.141, 1.067, 15.706], [1.25, 1.481, 14.804], [0.832, 8.709, 17.138], [3.132, 9.278, 14.654], [0.787, 9.58, 15.828], [4.297, 10.058, 13.74], [4.053, 6.451, 12.051], [0.134, 9.419, 18.231], [7.44, 0.541, 21.356], [3.24, 0.97, 13.182], [5.331, 0.479, 14.686], [7.997, 10.197, 11.936], [7.662, 9.884, 22.402], [6.319, 10.476, 20.537], [7.288, 5.969, 20.147], [3.83, 2.245, 19.081], [10.198, 9.133, 11.314], [10.241, 0.309, 14.795], [8.782, 1.054, 20.767], [2.719, 1.844, 20.11], [2.152, 4.301, 20.714], [9.051, 6.393, 20.598], [4.289, 0.908, 18.451], [2.828, 5.367, 16.134], [0.233, 4.429, 22.451], [2.383, 8.506, 17.512], [9.446, 9.913, 12.434], [3.83, 9.72, 22.416], [6.19, 8.319, 15.901], [0.886, 5.008, 18.6], [0.46, 7.269, 16.874], [9.305, 9.091, 20.333]]}, "run_times": ["melt and quench of 2 cells with the learned potential PET-MAD, 64 runs (176 atoms): 3,109 to 8,227 s each on 4 vCPUs (AMD EPYC, Intel Xeon).", "r²SCAN relaxation, 126 runs (176 atoms): 161 to 2,006 s each on 16 vCPUs (AMD EPYC, Intel Xeon).", "HSE06 single point, 3 runs (176 atoms): 823 to 1,023 s each on 16 vCPUs (AMD EPYC)."]}